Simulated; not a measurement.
{"formula": "Sc2Mo", "space_group": "P4/nmm", "property": "orbital make-up of the electronic states", "method": {"name": "r²SCAN, with Löwdin's projections of the states", "program": "our DFT code", "known_error": "In our tests on 61 crystals, our DFT code and VASP agreed within 0.05 eV on a centre and 1 point on a share nine times in ten, but another choice of orbitals often changes a share by 10 to 60% of itself, and typically moves a centre by 0.1 eV, or by 0.3 for an early metal's d and 0.7 for a metal's p."}, "notes": ["Our DFT code projects the states on free atoms' orbitals, made orthogonal by Löwdin's method, and our own script averages over energy, so counts and shares are approximate.", "A shell's centre is the mean energy of the middle 80% of its filled states, over all its element's atoms, and its marks are the means around their 10% and 90% points. Its count includes its share of the bonds, so a formally empty shell has one too.", "Energies are from the Fermi level, and states are counted down to −17 eV. A shell may have gaps between its marks, so its centre is a mean and needn't be a level. Weight in a distant band can pull a mark far out, and the centre too.", "Densities of states are of both spins, and are converged to about 5%, except beside narrow peaks and in dips. Those at the Fermi level are averaged over about 0.1 eV, so beside a steep edge they take in its tail.", "The rest of the states lies in shells that aren't named, such as most elements' outer s, or in no orbital, as between the atoms. Most metals' empty p shells aren't projected on, so their neighbours' counts and shares take in part of that weight.", "The d shell of Sc is wide enough to take in part of the neighbours' states, so its weight in the filled states and at the Fermi level can be too high.", "The remaining notes are on the crystal's structure and ground state.", "r²SCAN can give a metal moments that are too large, or that the real one lacks, and can choose the wrong order."], "caution": "The crystal's structure or ground state is in some doubt; see the notes after the results.", "structure": {"origin_choice": 2, "cell": {"a": 3.224, "c": 12.328}, "sites": [["Sc", "2c", 0.25, 0.25, 0.0914], ["Sc", "2c", 0.25, 0.25, 0.7002], ["Mo", "2c", 0.25, 0.25, 0.444]], "relaxed_in": "r²SCAN", "starting_structure": "a calculated one from the Alexandria database"}, "values": {"filled_shells": {"Sc 3d": {"electrons_per_atom": 1.8, "centre_eV": -1.09, "lower_mark_eV": -2.6, "upper_mark_eV": -0.2}, "Mo 4d": {"electrons_per_atom": 5.4, "centre_eV": -2.06, "lower_mark_eV": -3.6, "upper_mark_eV": -0.6}}, "states_at_the_fermi_level_per_eV_per_atom": 0.76, "mean_states_per_eV_per_atom_in_ranges_from_the_fermi_level": {"−1.5 to 0 eV": 1.11, "−0.3 to 0 eV": 0.85, "0 to 0.3 eV": 0.88, "0 to 1.5 eV": 1.23}, "shares_at_the_fermi_level_percent": {"Sc 3d": 66, "Mo 4d": 20, "the rest": 15}, "states_at_the_fermi_level_per_eV_per_atom_of_its_element": {"Sc 3d": 0.75, "Mo 4d": 0.45}}, "ground_state": {"method": "r²SCAN", "program": "our DFT code", "energy_above_hull_meV_per_atom": 45, "magnetic_order": "ferromagnetic", "kind_of_order_is_decided_in_this_method": false}, "notes_on_the_results": {"notes": ["Within 1.5 eV of the Fermi level the density of states, per eV and atom and averaged over about 0.1 eV, is highest (1.57) at +0.80 eV. Within 1.5 eV of the Fermi level it is lowest (0.74) at −0.05 eV.", "The remaining notes are on the crystal's structure and ground state.", "The magnetic order is undecided, since the lowest states are too close to rank with confidence."]}, "run_times": {"this_property": ["Our DFT code, r²SCAN single point with density of states (6 atoms, 363 k-points, 2,400-point k-mesh for the density of states, spin-polarised): 24 s on 16 vCPUs (Intel Xeon)."]}}